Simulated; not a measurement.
{"material": "amorphous SiO₂/largely crystalline HfO₂ with an oxide layer of 75% Al and 25% La", "family": "dipole layers between amorphous silica and largely crystalline hafnia", "design": {"dopant": "Al", "codopant": "La", "share": 25}, "added_cations_1e14_per_cm2": {"Al": 5.44, "La": 1.81}, "method": "Learned potentials made this structure. NEP89 quenched the two films, and PET-MAD relaxed them, and then, with every mass set to 25 u, melted the middle of the stack at 5000 K, held it at 3200 K for 4.5 ps, cooled it to 1400 K in 9 ps and then to 100 K, and relaxed it. r²SCAN at 500 eV (PAW, Γ point, dipole correction) then relaxed it for up to 12 steps, towards 0.12 eV/Å. Atoms tagged 0 stayed where the potentials put them, and those tagged 2 moved as one body. The undoped stacks' and crystalline oxides' values were calculated beforehand in the DFT code, with the same PAW files. A threshold shift is the vacuum step of a blank, which is the same stack with a layer of HfO₂, less this stack's.", "check_against_measurements": "This method missed its check: for six elements, differences between mean shifts were 0.32 V off, where 0.25 was allowed and predicting no change gives 0.44. That supports a large change's direction, and not its size. The other quantities are unchecked. Measured with Al alone, in other stacks: +40 mV for each 10¹⁴/cm² (Suarez-Segovia et al., IEEE Electron Device Letters), and +0.12 V for 0.56 nm of its oxide (Zheng et al., IEEE Transactions on Electron Devices, 2022).", "limits": "There is no silicon channel, gate metal or fixed charge, and the layer was put at the interface by hand. The potentials have no explicit long-range electrostatics. PET-MAD's energies favour large dipoles more than r²SCAN's do, so it probably exaggerates differences between layers. The slab's free faces can set its gap. The melt's height is fixed by an assumed volume for each oxide, which the added thickness mostly repeats.", "note": "This is one small glass. Its step scatters from glass to glass by 0.6 to 1.2 V, depending on the layer, so only the mean of many is a prediction. A state's shares are as the DFT code divides it among the atoms, and another division would give other shares.", "zero_of_the_shifts": "The blank only adds HfO₂ to HfO₂, which should shift nothing, yet its vacuum step lies 0.26 ± 0.05 V from that of the stack with no layer, for an unknown cause. So the zero of these shifts is unsure by about that much, and those from the blank were mostly more negative than the measured ones. This layer's mean shift is negative from the blank and positive from the stack with no layer, so the calculation doesn't show which way it moves a threshold.", "threshold_shift_of_all_cells_V": {"mean": -0.22, "standard_error": 0.081, "cells": 126, "mean_from_the_stack_with_no_layer": 0.052}, "r2SCAN": {"vacuum_step_hafnia_less_silica_eV": 0.189, "slab_gap_eV": 3.604, "highest_filled_state_shares": {"Si": 0.0, "O": 0.95, "Hf": 0.05, "La": 0.0, "Al": 0.0}, "lowest_empty_state_shares": {"Si": 0.17, "O": 0.53, "Hf": 0.01, "La": 0.27, "Al": 0.01}, "threshold_shift_V": -2.59, "largest_force_left_eV_per_angstrom": 0.076, "dopants": {"Al": {"effective_coordination_number": 4.1, "oxygen_bond_angstrom": 1.77, "share_of_its_oxygens_on_Si": 0.36, "share_of_its_oxygens_on_Hf": 0.82}, "La": {"effective_coordination_number": 5.12, "oxygen_bond_angstrom": 2.398, "share_of_its_oxygens_on_Si": 0.5, "share_of_its_oxygens_on_Hf": 0.7}}, "Si_O_Si_bridges": 40, "oxygens_on_one_Si": 16, "O_O_bonds": 0}, "structure_from_the_learned_potentials": {"cell_angstrom": [10.5, 10.5, 29.0], "elements": "Si O O O O O Si Si Si O O Si O O O O Si O Si O O Si Si O O O Si O O Si O O Si Si O Si O Si O O Si Si Si O O O O O Si O O O O O O O O O Si O O O Si O Si O Si O O O Si O Hf Hf Hf O O O O O O O O O O O O Hf Hf Hf O O Hf Hf Hf O Hf Hf O Hf Hf O O O O O Hf O O O Hf Hf O Hf O O O Hf O Hf O O O O O O O O Hf O O O O O O Hf Hf Hf O Hf O O O O La O O La O Al O Al Al Al O Al Al O O O O O O O", "tags": "11100010111010010101100000010100011110001100100101010010101101101001010122221122211221111112112221212121112211112111221221111222221221212221112211111111111111111111", "positions_angstrom": [[1.451, 6.247, 12.857], [8.743, 5.351, 10.007], [5.86, 1.398, 10.646], [1.648, 9.165, 5.715], [3.771, 7.743, 5.337], [7.476, 1.032, 5.978], [8.395, 4.536, 16.479], [8.667, 5.42, 8.391], [7.418, 5.428, 10.981], [6.126, 2.086, 17.759], [5.112, 8.238, 15.242], [5.131, 8.196, 6.124], [2.978, 0.422, 12.527], [7.151, 5.95, 8.271], [3.136, 3.356, 7.28], [8.698, 0.54, 12.273], [9.757, 3.975, 6.369], [9.014, 8.644, 11.372], [4.71, 3.02, 7.252], [0.005, 5.729, 13.481], [4.091, 3.413, 11.142], [0.182, 9.459, 6.331], [2.316, 7.725, 6.033], [6.136, 0.165, 8.0], [9.752, 8.157, 5.994], [8.655, 4.036, 7.557], [6.038, 0.501, 6.44], [1.643, 2.572, 11.505], [9.465, 2.635, 5.563], [2.475, 3.858, 11.018], [4.958, 1.707, 6.314], [1.26, 6.576, 5.614], [10.224, 6.617, 6.178], [5.253, 7.863, 10.954], [0.808, 5.678, 19.063], [5.438, 2.972, 10.32], [8.789, 1.145, 14.755], [5.891, 5.716, 7.282], [1.317, 1.88, 8.582], [0.708, 3.971, 7.086], [6.338, 0.097, 9.629], [5.802, 7.504, 13.945], [0.189, 0.71, 8.74], [9.818, 6.382, 7.75], [0.597, 1.031, 13.374], [0.458, 9.828, 7.907], [9.933, 0.17, 5.615], [6.58, 4.021, 10.774], [9.016, 1.282, 6.331], [3.392, 4.423, 18.831], [6.062, 6.858, 6.108], [10.409, 0.283, 10.271], [9.345, 1.273, 7.952], [4.539, 5.926, 8.174], [3.897, 7.522, 10.071], [2.402, 7.455, 7.643], [0.838, 7.654, 12.302], [9.585, 5.311, 5.44], [2.008, 1.707, 12.847], [2.093, 5.172, 11.84], [4.741, 8.423, 7.695], [7.364, 7.789, 13.756], [9.507, 1.483, 13.318], [5.104, 2.772, 8.796], [9.036, 10.19, 10.945], [5.697, 9.625, 5.618], [1.774, 3.389, 8.151], [2.068, 4.225, 9.491], [5.662, 4.224, 6.682], [6.395, 6.692, 10.799], [3.788, 7.325, 8.45], [5.675, 9.321, 10.368], [4.394, 4.484, 23.223], [7.894, 9.736, 23.241], [6.143, 1.82, 22.126], [7.894, 0.704, 21.849], [5.215, 0.785, 15.403], [7.455, 7.683, 17.67], [6.145, 8.442, 23.611], [4.394, 3.231, 21.638], [7.897, 8.486, 21.656], [6.134, 1.828, 20.113], [3.551, 2.422, 17.232], [6.141, 5.631, 23.656], [6.14, 0.385, 23.662], [2.957, 2.62, 13.776], [5.988, 4.37, 19.261], [9.244, 7.619, 13.025], [4.526, 6.024, 19.293], [3.541, 6.604, 15.725], [6.219, 6.876, 20.022], [4.394, 0.704, 21.841], [7.011, 1.683, 16.088], [0.256, 3.758, 19.535], [4.393, 9.738, 23.238], [0.893, 0.705, 21.842], [0.893, 4.485, 23.229], [7.651, 2.942, 19.308], [4.396, 8.483, 21.655], [4.596, 2.757, 19.038], [7.892, 4.484, 23.227], [8.837, 4.62, 19.427], [2.643, 0.388, 23.659], [2.332, 0.295, 15.546], [3.216, 1.47, 19.881], [2.878, 7.028, 20.05], [2.645, 7.074, 22.136], [9.64, 3.192, 23.602], [7.464, 10.154, 16.38], [8.142, 5.557, 12.432], [3.871, 10.056, 19.721], [0.977, 7.66, 19.635], [9.646, 8.444, 23.612], [7.971, 6.471, 19.128], [9.492, 2.165, 19.916], [1.974, 9.425, 19.244], [7.894, 5.959, 21.843], [9.643, 1.822, 22.13], [4.553, 7.089, 17.592], [9.645, 7.075, 22.137], [2.645, 5.632, 23.656], [2.331, 8.214, 15.906], [5.623, 9.491, 19.048], [9.5, 7.346, 20.029], [1.079, 3.334, 17.876], [2.645, 3.192, 23.594], [0.889, 3.232, 21.645], [9.644, 0.387, 23.663], [2.644, 1.821, 22.125], [7.893, 3.232, 21.641], [4.104, 4.66, 16.118], [9.643, 5.632, 23.657], [0.895, 5.957, 21.842], [9.341, 5.689, 17.112], [0.894, 8.482, 21.655], [5.973, 8.815, 17.238], [0.893, 9.739, 23.237], [6.144, 7.074, 22.135], [6.142, 3.19, 23.596], [1.641, 9.6, 17.168], [3.731, 10.201, 17.627], [6.887, 5.101, 16.574], [4.395, 5.957, 21.838], [2.644, 8.444, 23.609], [4.931, 1.633, 13.29], [9.472, 2.957, 12.73], [10.38, 10.302, 16.788], [1.937, 9.214, 13.841], [9.801, 8.922, 14.396], [2.647, 3.977, 17.187], [0.59, 7.821, 17.691], [3.731, 0.937, 16.359], [0.513, 6.082, 17.353], [5.701, 4.6, 15.405], [8.792, 4.249, 14.98], [9.235, 4.504, 13.385], [9.135, 10.045, 15.657], [6.226, 3.055, 14.72], [1.894, 5.513, 16.482], [5.368, 5.961, 14.286], [8.358, 3.05, 17.226], [7.914, 10.472, 9.831], [4.983, 8.003, 12.557], [2.611, 6.665, 13.88]]}, "structure_after_r2SCAN": {"cell_angstrom": [10.5, 10.5, 29.0], "elements": "Si O O O O O Si Si Si O O Si O O O O Si O Si O O Si Si O O O Si O O Si O O Si Si O Si O Si O O Si Si Si O O O O O Si O O O O O O O O O Si O O O Si O Si O Si O O O Si O Hf Hf Hf O O O O O O O O O O O O Hf Hf Hf O O Hf Hf Hf O Hf Hf O Hf Hf O O O O O Hf O O O Hf Hf O Hf O O O Hf O Hf O O O O O O O O Hf O O O O O O Hf Hf Hf O Hf O O O O La O O La O Al O Al Al Al O Al Al O O O O O O O", "tags": "11100010111010010101100000010100011110001100100101010010101101101001010122221122211221111112112221212121112211112111221221111222221221212221112211111111111111111111", "positions_angstrom": [[1.493, 6.226, 12.842], [8.734, 5.314, 10.001], [5.839, 1.331, 10.625], [1.648, 9.165, 5.715], [3.771, 7.743, 5.337], [7.476, 1.032, 5.978], [8.46, 4.449, 16.499], [8.667, 5.42, 8.391], [7.416, 5.357, 10.995], [6.175, 1.958, 17.785], [5.17, 8.17, 15.246], [5.131, 8.196, 6.124], [2.959, 0.43, 12.555], [7.151, 5.95, 8.271], [3.136, 3.356, 7.28], [8.704, 0.448, 12.274], [9.757, 3.975, 6.369], [9.052, 8.58, 11.318], [4.71, 3.02, 7.252], [0.03, 5.672, 13.385], [4.09, 3.357, 11.13], [0.182, 9.459, 6.331], [2.316, 7.725, 6.033], [6.136, 0.165, 8.0], [9.752, 8.157, 5.994], [8.655, 4.036, 7.557], [6.038, 0.501, 6.44], [1.616, 2.568, 11.493], [9.465, 2.635, 5.563], [2.485, 3.835, 11.016], [4.958, 1.707, 6.314], [1.26, 6.576, 5.614], [10.224, 6.617, 6.178], [5.269, 7.801, 10.956], [0.882, 5.556, 19.11], [5.441, 2.91, 10.322], [8.798, 1.058, 14.763], [5.891, 5.716, 7.282], [1.317, 1.88, 8.582], [0.708, 3.971, 7.086], [6.351, 0.045, 9.628], [5.84, 7.446, 13.941], [0.189, 0.71, 8.74], [9.818, 6.382, 7.75], [0.578, 1.022, 13.379], [0.458, 9.828, 7.907], [9.933, 0.17, 5.615], [6.599, 3.938, 10.78], [9.016, 1.282, 6.331], [3.469, 4.325, 18.846], [6.062, 6.858, 6.108], [10.412, 0.269, 10.264], [9.345, 1.273, 7.952], [4.539, 5.926, 8.174], [3.898, 7.502, 10.07], [2.402, 7.455, 7.643], [0.895, 7.641, 12.3], [9.585, 5.311, 5.44], [1.974, 1.702, 12.842], [2.174, 5.177, 11.819], [4.741, 8.423, 7.695], [7.398, 7.732, 13.709], [9.478, 1.422, 13.321], [5.104, 2.772, 8.796], [9.048, 10.136, 10.927], [5.697, 9.625, 5.618], [1.774, 3.389, 8.151], [2.074, 4.218, 9.488], [5.662, 4.224, 6.682], [6.378, 6.602, 10.792], [3.788, 7.325, 8.45], [5.728, 9.233, 10.331], [4.455, 4.341, 23.249], [7.955, 9.593, 23.267], [6.204, 1.676, 22.152], [7.955, 0.561, 21.875], [5.22, 0.755, 15.402], [7.524, 7.575, 17.723], [6.206, 8.299, 23.636], [4.456, 3.088, 21.664], [7.958, 8.342, 21.682], [6.195, 1.7, 20.135], [3.618, 2.338, 17.264], [6.202, 5.488, 23.682], [6.201, 0.242, 23.688], [2.883, 2.658, 13.765], [6.067, 4.25, 19.288], [9.282, 7.567, 12.989], [4.591, 5.924, 19.324], [3.582, 6.534, 15.749], [6.28, 6.75, 20.05], [4.455, 0.56, 21.867], [7.03, 1.585, 16.108], [0.33, 3.622, 19.549], [4.454, 9.595, 23.264], [0.954, 0.562, 21.868], [0.954, 4.342, 23.254], [7.716, 2.812, 19.342], [4.457, 8.34, 21.68], [4.662, 2.647, 19.081], [7.953, 4.34, 23.252], [8.912, 4.485, 19.465], [2.705, 0.245, 23.685], [2.362, 0.242, 15.604], [3.274, 1.354, 19.912], [2.951, 6.92, 20.066], [2.706, 6.931, 22.161], [9.701, 3.049, 23.627], [7.487, 10.048, 16.374], [8.136, 5.481, 12.438], [3.934, 9.928, 19.774], [1.04, 7.544, 19.673], [9.708, 8.301, 23.638], [8.039, 6.334, 19.171], [9.561, 2.04, 19.922], [2.024, 9.321, 19.293], [7.955, 5.816, 21.869], [9.704, 1.679, 22.156], [4.614, 6.987, 17.607], [9.706, 6.932, 22.162], [2.706, 5.489, 23.682], [2.405, 8.164, 15.944], [5.678, 9.366, 19.091], [9.564, 7.203, 20.051], [1.138, 3.25, 17.871], [2.706, 3.049, 23.62], [0.95, 3.089, 21.67], [9.706, 0.244, 23.689], [2.705, 1.678, 22.15], [7.954, 3.089, 21.667], [4.163, 4.579, 16.109], [9.704, 5.489, 23.682], [0.956, 5.814, 21.868], [9.394, 5.576, 17.199], [0.955, 8.339, 21.68], [6.037, 8.68, 17.296], [0.955, 9.596, 23.263], [6.205, 6.931, 22.16], [6.204, 3.047, 23.621], [1.671, 9.51, 17.227], [3.785, 10.106, 17.675], [6.963, 5.043, 16.566], [4.456, 5.814, 21.863], [2.705, 8.301, 23.634], [4.885, 1.711, 13.366], [9.367, 2.887, 12.715], [10.406, 10.168, 16.777], [1.951, 9.19, 13.898], [9.822, 8.863, 14.358], [2.723, 3.893, 17.206], [0.67, 7.705, 17.725], [3.775, 0.841, 16.421], [0.571, 5.962, 17.41], [5.766, 4.554, 15.419], [8.931, 4.22, 15.009], [9.252, 4.446, 13.382], [9.149, 9.953, 15.651], [6.311, 3.014, 14.741], [1.962, 5.441, 16.525], [5.421, 5.895, 14.274], [8.385, 2.961, 17.222], [7.929, 10.438, 9.811], [5.011, 7.95, 12.556], [2.616, 6.619, 13.913]]}, "run_times": ["melt and quench of 2 cells with the learned potential PET-MAD, 64 runs (164 atoms): 3,128 to 5,920 s each on 4 vCPUs (AMD EPYC).", "r²SCAN relaxation, 128 runs (164 atoms): 128 to 1,549 s each on 16 vCPUs (AMD EPYC, Intel Xeon).", "HSE06 single point, 4 runs (164 atoms): 584 to 747 s each on 16 vCPUs (Intel Xeon)."]}